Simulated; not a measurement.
{"formula": "CoGe2", "space_group": "I4/mcm", "property": "magnetic moments under pressure", "method": {"name": "r²SCAN, from cells of slightly less and more volume with the shape and atoms relaxed, at 0 K", "program": "dft", "known_error": "In our tests of r²SCAN on three strongly magnetic metals, the net moment's fall with pressure was within 12% of the measured one in two of them, but three times too small in YFe₂, and in 29 crystals whose d ln m/d ln V was 1 or more, another meta-GGA found no magnetic order in half, and typically differed by a factor of two in the rest."}, "notes": ["The remaining notes are on the crystal's structure and ground state.", "r²SCAN puts the magnetic metals Cr, Fe and Co too low in energy beside many of their compounds, so one that has been made can seem unstable, most of all where that element is among its competing phases."], "caution": "The crystal's structure or ground state is in some doubt; see the notes after the results.", "values": {"log_moment_slope_with_log_volume": 14.1, "hydrostatic_bulk_modulus_GPa": 141}, "structure": {"cell": {"a": 5.712, "c": 5.04}, "sites": [["Co", "4a", 0, 0, 0.25], ["Ge", "8h", 0.1594, 0.6594, 0]], "relaxed_in": "r²SCAN", "starting_structure": "a calculated one from the Alexandria database"}, "ground_state": {"method": "r²SCAN", "program": "dft", "energy_above_hull_meV_per_atom": 130, "magnetic_order": "antiferromagnetic", "kind_of_order_is_decided_in_this_method": false}, "notes_on_the_results": {"notes": ["With 2% less and more volume (steps of 0.02 in ln V), and the shape and atoms relaxed, in the same magnetic order, the pressure changes by +2.95 and −2.70 GPa, which is a bulk modulus of 141 GPa. Each 1% of volume changes a by 0.31% and c by 0.38%.", "The integral of the spin density's size, which is 0.12 μB per atom, changes by −33.02% when squeezed and by +23.42% when stretched, so d ln m/d ln V is 14.11.", "The remaining notes are on the crystal's structure and ground state.", "Another structure of this formula, one from the Materials Project in space group Cmce, lies 71 meV per atom below the crystal.", "The magnetic order is undecided, since the lowest states are too close to rank with confidence. DFT often gives a metal weak moments that the real one lacks, so this one's may not be real."]}, "run_times": {"this_property": ["r²SCAN relaxation in a fixed cell, 5 runs (12 atoms, 504 k-points, spin-polarised): from 11 s (1 step) to 19 s (3 steps) on 16 vCPUs (AMD EPYC), summing to 79 s."]}}